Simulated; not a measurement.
{"material": "amorphous SiO₂/largely crystalline HfO₂ with an oxide layer of 75% Ho and 25% Nb", "family": "dipole layers between amorphous silica and largely crystalline hafnia", "design": {"dopant": "Nb", "codopant": "Ho", "share": 75}, "added_cations_1e14_per_cm2": {"Ho": 5.44, "Nb": 1.81}, "method": "Learned potentials made this structure. NEP89 quenched the two films, and PET-MAD relaxed them, and then, with every mass set to 25 u, melted the middle of the stack at 5000 K, held it at 3200 K for 4.5 ps, cooled it to 1400 K in 9 ps and then to 100 K, and relaxed it. r²SCAN in our DFT code at 500 eV (PAW, Γ point, dipole correction) then relaxed it for up to 12 steps, towards 0.12 eV/Å. Atoms tagged 0 stayed where the potentials put them, and those tagged 2 moved as one body. The undoped stacks' and crystalline oxides' values were calculated beforehand in our DFT code, with the same PAW files. A threshold shift is the vacuum step of a blank, which is the same stack with a layer of HfO₂, less this stack's. The learned potential is poor for open 4f shells, so it melted Y in place of Ho, and only the DFT relaxation tells the two apart. There Ho is trivalent, with its 4f electrons held in the core, so their levels are left out of the gap.", "check_against_measurements": "This method missed its check: for six elements, differences between mean shifts were 0.32 V off, where 0.25 was allowed and predicting no change gives 0.44. That supports a large change's direction, and not its size. The other quantities are unchecked. No measured shift was compared for Ho. No measured shift was compared for Nb.", "limits": "There is no silicon channel, gate metal or fixed charge, and the layer was put at the interface by hand. The potentials have no explicit long-range electrostatics. PET-MAD's energies favour large dipoles more than r²SCAN's do, so it probably exaggerates differences between layers. The slab's free faces can set its gap. The melt's height is fixed by an assumed volume for each oxide, which the added thickness mostly repeats.", "note": "This is one small glass. Its step scatters from glass to glass by 0.6 to 1.2 V, depending on the layer, so only the mean of many is a prediction. A state's shares are as our DFT code divides it among the atoms, and another division would give other shares.", "caution": "Some of these results are doubtful; see the notes after them.", "zero_of_the_shifts": "The blank only adds HfO₂ to HfO₂, which should shift nothing, yet its vacuum step lies 0.26 ± 0.05 V from that of the stack with no layer, for an unknown cause. So the zero of these shifts is unsure by about that much, and those from the blank were mostly more negative than the measured ones.", "threshold_shift_of_all_cells_V": {"mean": -0.393, "standard_error": 0.077, "cells": 127, "mean_from_the_stack_with_no_layer": -0.137}, "r2SCAN": {"vacuum_step_hafnia_less_silica_eV": -1.565, "slab_gap_eV": 3.062, "highest_filled_state_shares": {"O": 0.95, "Si": 0.02, "Hf": 0.02, "Nb": 0.0, "Ho": 0.02}, "lowest_empty_state_shares": {"O": 0.32, "Si": 0.0, "Hf": 0.07, "Nb": 0.6, "Ho": 0.01}, "threshold_shift_V": -0.293, "largest_force_left_eV_per_angstrom": 0.481, "dopants": {"Ho": {"effective_coordination_number": 5.22, "oxygen_bond_angstrom": 2.258, "share_of_its_oxygens_on_Si": 0.38, "share_of_its_oxygens_on_Hf": 0.58}, "Nb": {"effective_coordination_number": 5.98, "oxygen_bond_angstrom": 1.99, "share_of_its_oxygens_on_Si": 0.0, "share_of_its_oxygens_on_Hf": 0.83}}, "Si_O_Si_bridges": 43, "oxygens_on_one_Si": 10, "O_O_bonds": 0}, "structure_from_the_learned_potentials": {"cell_angstrom": [10.5, 10.5, 29.0], "elements": "O O Si O Si O O O O O Si Si O O O O O O O Si O O Si O O O O O Si O O O O Si O Si O Si O O Si O O O Si O O O Si O Si Si Si Si Si O O O O O O O O O Si Si Si Si O Si O Si Hf O O O Hf Hf O O O O O O Hf Hf O O O O O O O O O O O O O O O Hf Hf O O Hf Hf O O Hf Hf O O O Hf O O Hf Hf Hf O Hf O O O O O Hf O O Hf Hf O Hf O O O O Hf Hf O O Hf Hf Nb Ho Nb O O O O Ho O Ho Ho O O O O Ho O O Ho O O O", "tags": "0001001101111000001110110011010100000101011001001011111111001111100000001122122121212221211112212222221121111222212211221121211222112111121211121111111111111111111111", "positions_angstrom": [[3.497, 2.172, 6.252], [4.709, 10.22, 8.579], [0.591, 2.062, 8.614], [7.401, 2.543, 9.418], [2.102, 1.363, 6.262], [1.678, 7.81, 5.154], [4.267, 1.042, 10.869], [5.112, 2.455, 12.904], [9.574, 1.588, 8.27], [9.116, 2.862, 14.017], [6.03, 3.384, 9.174], [10.024, 5.523, 11.919], [2.845, 3.096, 11.592], [1.025, 2.388, 5.597], [9.637, 4.157, 6.345], [4.038, 8.484, 5.806], [7.383, 0.137, 8.221], [5.687, 0.768, 6.412], [4.054, 8.894, 10.573], [4.546, 6.642, 12.734], [9.909, 6.273, 10.47], [10.448, 8.305, 8.887], [4.864, 10.205, 10.208], [5.538, 5.475, 13.353], [1.365, 6.654, 7.535], [8.922, 6.267, 7.966], [8.139, 8.158, 9.943], [2.217, 7.474, 9.781], [2.509, 8.99, 5.912], [8.356, 9.298, 12.393], [2.26, 10.498, 5.387], [5.343, 3.595, 10.632], [4.19, 7.248, 8.183], [8.236, 1.189, 9.089], [9.948, 6.637, 5.619], [6.011, 10.142, 7.553], [7.526, 5.428, 5.925], [3.828, 7.455, 9.864], [5.747, 3.474, 6.327], [6.364, 9.968, 10.738], [4.978, 2.168, 6.867], [8.537, 5.154, 12.382], [0.456, 4.207, 11.663], [4.911, 2.234, 8.51], [9.001, 5.64, 6.474], [1.456, 5.16, 15.157], [5.216, 6.1, 6.287], [1.629, 1.094, 7.811], [1.238, 2.816, 11.578], [0.963, 3.523, 7.974], [1.563, 6.448, 14.148], [9.316, 7.199, 9.294], [10.343, 1.796, 14.122], [4.356, 2.541, 11.499], [7.91, 9.499, 10.858], [4.385, 6.478, 11.051], [3.017, 6.483, 13.388], [0.839, 1.854, 12.831], [6.573, 4.87, 8.38], [2.074, 9.091, 7.465], [8.717, 0.345, 10.379], [9.684, 0.256, 14.281], [4.306, 0.201, 16.672], [7.026, 0.674, 13.818], [8.194, 10.098, 13.817], [6.244, 4.941, 6.773], [4.938, 7.596, 6.815], [1.471, 7.997, 8.46], [6.199, 8.6, 7.087], [1.042, 6.544, 5.936], [1.518, 5.007, 5.652], [0.704, 3.779, 6.372], [9.698, 9.023, 19.709], [4.361, 2.403, 19.923], [6.265, 6.455, 22.031], [9.765, 3.932, 21.841], [6.226, 3.742, 19.745], [8.015, 5.339, 22.323], [8.011, 9.219, 23.776], [8.05, 10.321, 20.175], [6.265, 3.93, 21.839], [8.031, 5.05, 20.189], [2.764, 6.454, 22.032], [9.838, 2.301, 18.025], [4.514, 5.34, 22.323], [1.013, 0.092, 22.308], [8.018, 6.78, 23.843], [7.979, 2.512, 19.794], [9.764, 1.211, 22.023], [2.671, 2.343, 17.862], [6.253, 7.272, 18.196], [7.723, 2.26, 16.544], [8.059, 7.785, 19.833], [4.512, 9.22, 23.78], [4.515, 6.779, 23.846], [0.992, 5.058, 20.214], [6.262, 9.183, 21.827], [4.513, 3.966, 23.792], [9.765, 6.457, 22.021], [4.512, 1.524, 23.837], [9.765, 9.186, 21.825], [6.265, 7.929, 23.413], [4.319, 6.576, 17.978], [4.584, 5.018, 19.946], [2.764, 9.18, 21.826], [8.108, 6.365, 18.286], [9.772, 3.628, 19.716], [1.036, 2.539, 19.854], [4.737, 4.972, 16.699], [1.013, 5.34, 22.322], [9.765, 7.927, 23.408], [1.015, 3.966, 23.793], [1.014, 1.523, 23.839], [1.193, 10.051, 16.695], [2.764, 7.929, 23.414], [2.764, 1.206, 22.021], [0.993, 7.773, 20.118], [2.887, 9.12, 15.938], [9.764, 2.673, 23.421], [6.264, 2.672, 23.419], [8.297, 6.758, 16.346], [0.98, 0.972, 18.202], [8.013, 3.966, 23.795], [9.885, 4.991, 18.126], [2.763, 3.93, 21.838], [4.413, 7.8, 19.747], [0.634, 2.314, 15.485], [4.513, 0.09, 22.307], [1.01, 6.778, 23.843], [6.264, 1.207, 22.025], [7.965, 1.15, 18.312], [2.754, 3.611, 19.662], [8.014, 1.524, 23.841], [2.704, 8.869, 19.796], [0.791, 10.366, 20.009], [7.962, 8.933, 14.938], [2.797, 10.476, 18.635], [1.013, 9.218, 23.779], [0.989, 6.35, 18.664], [8.014, 0.093, 22.308], [4.648, 10.274, 20.167], [3.279, 9.996, 14.324], [6.276, 8.827, 19.703], [2.764, 2.672, 23.417], [6.147, 3.571, 16.469], [9.406, 3.672, 16.089], [4.528, 0.867, 18.473], [4.432, 7.685, 16.25], [0.337, 6.408, 13.052], [6.302, 10.329, 18.295], [6.942, 4.627, 17.995], [2.796, 3.77, 16.141], [2.543, 5.048, 18.096], [4.966, 0.767, 14.433], [6.388, 7.101, 15.042], [1.339, 7.79, 15.123], [9.973, 7.626, 18.1], [5.872, 2.351, 18.116], [7.238, 4.465, 15.227], [9.871, 8.692, 16.099], [2.502, 7.664, 18.031], [5.296, 7.948, 13.33], [7.065, 3.835, 13.092], [0.856, 2.055, 10.196], [9.42, 10.221, 17.963], [4.737, 2.704, 15.554]]}, "structure_after_r2SCAN": {"cell_angstrom": [10.5, 10.5, 29.0], "elements": "O O Si O Si O O O O O Si Si O O O O O O O Si O O Si O O O O O Si O O O O Si O Si O Si O O Si O O O Si O O O Si O Si Si Si Si Si O O O O O O O O O Si Si Si Si O Si O Si Hf O O O Hf Hf O O O O O O Hf Hf O O O O O O O O O O O O O O O Hf Hf O O Hf Hf O O Hf Hf O O O Hf O O Hf Hf Hf O Hf O O O O O Hf O O Hf Hf O Hf O O O O Hf Hf O O Hf Hf Nb Ho Nb O O O O Ho O Ho Ho O O O O Ho O O Ho O O O", "tags": "0001001101111000001110110011010100000101011001001011111111001111100000001122122121212221211112212222221121111222212211221121211222112111121211121111111111111111111111", "positions_angstrom": [[3.497, 2.172, 6.252], [4.709, 10.22, 8.579], [0.591, 2.062, 8.614], [7.392, 2.543, 9.442], [2.102, 1.363, 6.262], [1.678, 7.81, 5.154], [4.14, 1.006, 10.813], [5.159, 2.299, 12.758], [9.574, 1.588, 8.27], [8.879, 2.617, 13.635], [6.025, 3.384, 9.154], [9.966, 5.458, 11.794], [2.802, 3.082, 11.63], [1.025, 2.388, 5.597], [9.637, 4.157, 6.345], [4.038, 8.484, 5.806], [7.383, 0.137, 8.221], [5.687, 0.768, 6.412], [4.026, 8.878, 10.572], [4.559, 6.646, 12.578], [9.879, 6.231, 10.374], [10.448, 8.305, 8.887], [4.819, 10.188, 10.19], [5.538, 5.473, 13.193], [1.365, 6.654, 7.535], [8.922, 6.267, 7.966], [8.075, 8.162, 9.804], [2.214, 7.46, 9.773], [2.509, 8.99, 5.912], [8.312, 9.056, 12.264], [2.26, 10.498, 5.387], [5.306, 3.58, 10.606], [4.19, 7.248, 8.183], [8.236, 1.189, 9.089], [9.948, 6.637, 5.619], [6.011, 10.142, 7.553], [7.526, 5.428, 5.925], [3.824, 7.454, 9.822], [5.747, 3.474, 6.327], [6.323, 9.99, 10.727], [4.978, 2.168, 6.867], [8.48, 5.146, 12.274], [0.355, 4.102, 11.568], [4.911, 2.234, 8.51], [9.001, 5.64, 6.474], [1.59, 4.836, 14.664], [5.216, 6.1, 6.287], [1.629, 1.094, 7.811], [1.197, 2.751, 11.551], [0.963, 3.523, 7.974], [1.596, 6.249, 13.874], [9.299, 7.212, 9.251], [10.128, 1.611, 13.898], [4.296, 2.5, 11.44], [7.86, 9.456, 10.776], [4.489, 6.45, 10.905], [3.001, 6.48, 13.078], [0.79, 1.732, 12.748], [6.573, 4.87, 8.38], [2.074, 9.091, 7.465], [8.676, 0.332, 10.39], [9.524, 0.061, 14.078], [4.251, -0.164, 16.219], [6.804, 0.191, 13.754], [8.082, 9.778, 13.711], [6.244, 4.941, 6.773], [4.938, 7.596, 6.815], [1.471, 7.997, 8.46], [6.199, 8.6, 7.087], [1.042, 6.544, 5.936], [1.518, 5.007, 5.652], [0.704, 3.779, 6.372], [9.458, 8.462, 19.303], [4.145, 1.83, 19.559], [6.022, 5.887, 21.618], [9.522, 3.364, 21.428], [5.972, 3.197, 19.334], [7.772, 4.772, 21.91], [7.767, 8.651, 23.364], [7.82, 9.759, 19.777], [6.022, 3.362, 21.426], [7.79, 4.509, 19.773], [2.521, 5.886, 21.62], [9.593, 1.718, 17.735], [4.271, 4.772, 21.91], [0.77, -0.476, 21.896], [7.775, 6.212, 23.43], [7.692, 1.968, 19.394], [9.521, 0.643, 21.61], [2.498, 1.726, 17.564], [6.083, 6.834, 17.619], [7.48, 1.827, 16.227], [7.816, 7.238, 19.417], [4.269, 8.652, 23.368], [4.271, 6.211, 23.433], [0.739, 4.503, 19.826], [6.018, 8.615, 21.414], [4.27, 3.398, 23.379], [9.522, 5.889, 21.608], [4.269, 0.956, 23.425], [9.522, 8.618, 21.412], [6.022, 7.361, 23.001], [4.087, 6.114, 17.505], [4.314, 4.451, 19.591], [2.521, 8.612, 21.414], [7.852, 5.79, 17.895], [9.524, 3.063, 19.334], [0.816, 1.997, 19.502], [4.428, 4.454, 16.376], [0.77, 4.772, 21.909], [9.522, 7.36, 22.995], [0.772, 3.398, 23.381], [0.771, 0.955, 23.427], [0.959, 9.805, 16.229], [2.521, 7.361, 23.001], [2.52, 0.639, 21.609], [0.724, 7.216, 19.725], [2.749, 8.886, 15.658], [9.521, 2.105, 23.008], [6.021, 2.104, 23.006], [8.116, 5.838, 15.912], [0.761, 0.501, 17.888], [7.77, 3.398, 23.382], [9.631, 4.43, 17.762], [2.519, 3.362, 21.425], [4.239, 7.253, 19.3], [0.301, 2.201, 15.29], [4.269, -0.477, 21.894], [0.766, 6.211, 23.43], [6.021, 0.639, 21.612], [7.743, 0.645, 17.885], [2.532, 3.077, 19.282], [7.771, 0.956, 23.429], [2.471, 8.292, 19.379], [0.665, 9.783, 19.596], [7.984, 8.547, 14.799], [2.641, 9.725, 18.002], [0.77, 8.65, 23.367], [0.725, 5.787, 18.283], [7.771, -0.474, 21.895], [4.332, 9.723, 19.761], [2.953, 9.725, 13.996], [6.063, 8.307, 19.278], [2.521, 2.105, 23.004], [5.743, 3.039, 16.073], [8.872, 3.45, 15.734], [4.262, 0.354, 18.102], [4.2, 7.323, 15.913], [0.317, 6.351, 12.857], [6.058, 9.83, 17.934], [6.656, 4.105, 17.6], [2.403, 3.263, 15.773], [2.212, 4.433, 17.7], [4.725, 0.374, 13.997], [6.302, 6.924, 14.907], [1.292, 7.458, 14.968], [9.723, 7.088, 17.658], [5.577, 1.848, 17.703], [6.847, 3.851, 14.835], [9.905, 8.359, 15.806], [2.247, 7.056, 17.69], [5.275, 7.945, 13.238], [6.945, 3.784, 12.704], [0.896, 1.973, 10.171], [9.222, 9.677, 17.6], [4.296, 2.22, 15.194]]}, "notes_on_the_results": {"known_limit": "Where our DFT code holds a lanthanide's 4f shell in the core, it uses pslibrary's PAW files with an added f projector. That projector was set by agreement with VASP, so a repeat in VASP isn't wholly independent. "}, "run_times": ["melt and quench of 2 cells with the learned potential PET-MAD, 64 runs (166 atoms): 2,017 to 4,886 s each on 4 vCPUs (AMD EPYC, Intel Xeon).", "r²SCAN relaxation in our DFT code, 128 runs (166 atoms): 128 to 1,450 s each on 16 vCPUs (AMD EPYC, Intel Xeon).", "HSE06 single point in our DFT code, 4 runs (166 atoms): 413 to 630 s each on 16 vCPUs (AMD EPYC)."]}